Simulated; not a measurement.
{"formula": "Ba2Ag3Ga5", "space_group": "Ibam", "property": "plasma frequency and Fermi velocity", "method": {"name": "r²SCAN", "program": "The DFT code and BoltzTraP2 26.3.1", "known_error": "In our tests on 28 metals, its plasma frequencies missed the measured ones by 13% in the median and were mostly too high, most of all in the magnets Fe and FeSn, at 1.7 and 2.6 times the measured."}, "notes": ["BoltzTraP2 interpolated the bands from 1408 irreducible k-points. The sums over the Fermi surface are at 300 K, without spin–orbit coupling. The plasma frequency is Drude's, unscreened. All electrons are taken to have one mean free path λ, which isn't calculated. Correlations that make electrons heavier are left out."], "structure": {"cell": {"a": 11.017, "b": 13.137, "c": 6.395}, "sites": [["Ba", "8j", 0.2422, 0.3747, 0], ["Ag", "4a", 0, 0, 0.25], ["Ag", "8j", 0.1171, 0.6313, 0], ["Ga", "4b", 0.5, 0, 0.25], ["Ga", "8g", 0, 0.2342, 0.25], ["Ga", "8j", 0.1346, 0.1257, 0]], "relaxed_in": "r²SCAN", "starting_structure": "a calculated one from the Alexandria database"}, "values": {"plasma_frequency_eV": 3.21, "rms_fermi_velocity_1e5_m_per_s": 4.76, "resistivity_times_mean_free_path_1e-16_ohm_m2": 24.4, "lowest_plasma_frequency_eV": 2.61, "highest_plasma_frequency_eV": 3.84, "resistivity_times_mean_free_path_along_best_axis_1e-16_ohm_m2": 17.6, "resistivity_times_mean_free_path_along_worst_axis_1e-16_ohm_m2": 35.0}, "ground_state": {"method": "r²SCAN", "program": "dft", "energy_above_hull_meV_per_atom": 31, "magnetic_order": "none"}, "notes_on_the_results": {"notes": ["The plasma frequency is 3.84 eV along c, 3.05 along b and 2.61 along a, with a root mean square of 3.21. On their own k-mesh, these sums have 0.40 states per eV and atom at the Fermi level.", "The resistivity times λ is 17.6 × 10⁻¹⁶ Ω m² along c, 26.6 along b and 35.0 along a, with a harmonic mean of 24.4."]}, "run_times": {"this_property": ["r²SCAN single point with band energies, 10 runs (20 atoms, 96 k-points): from 23 s (bands at 98 k-points) to 2.4 min (bands at 704 k-points) on 16 vCPUs (Intel Xeon), summing to 15 min.", "BoltzTraP2, band interpolation and Boltzmann transport, 5 runs (20 atoms, 9 bands): from 2 s (98 irreducible k-points) to 10 s (1,408 irreducible k-points) on 4 vCPUs (AMD EPYC), summing to 23 s.", "Together these used 4.1 vCPU-hours."]}}